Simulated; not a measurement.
{"formula": "MgBe2Se3", "space_group": "Cc", "property": "Seebeck coefficient against doping and temperature", "of": {"carriers": "holes"}, "method": {"name": "Boltzmann equation at a constant relaxation time, on r²SCAN's bands with spin–orbit coupling", "program": "The DFT code and BoltzTraP2 26.3.1", "known_error": "In our only tests with gaps over 1 eV in r²SCAN, on three oxides and TiCoSb, whose gaps reach 2.2 eV, it fell short of all 14 measured coefficients, typically by a third."}, "notes": ["BoltzTraP2 interpolated the bands from 296 k-points that symmetry leaves distinct, and misses further points near the edges by about 1 meV.", "Each mass is that of one parabolic band with as many holes and the same conductivity or Seebeck coefficient.", "The values without an axis are for grains of all orientations side by side. In so low a symmetry the axes are the conductivity's principal ones, which are found anew at each doping and temperature.", "While one sign of carrier conducts, the coefficient depends on how the relaxation time changes with energy, and not on its length. The second set of values has scattering in proportion to the density of states, which in doped crystals missed measurements by more, nearly always falling short, and sometimes had the wrong sign.", "Doping only moves the Fermi level in the static crystal's bands, which is crude at 10²¹ per cm³. Phonon drag and polarons are left out, and whether the crystal can be so doped or so heated isn't calculated.", "The remaining notes are on the crystal's structure and ground state.", "The gap in r²SCAN is typically 20 to 30% too narrow, by our tests."], "structure": {"cell": {"a": 6.624, "b": 11.589, "c": 6.565, "beta": 108.44}, "sites": [["Mg", "4a", 0, 0.0877, 0], ["Be", "4a", 0.0024, 0.4167, 0.9946], ["Be", "4a", 0.4961, 0.2431, 0.9937], ["Se", "4a", 0.3549, 0.3986, 0.0964], ["Se", "4a", 0.3594, 0.2315, 0.6274], ["Se", "4a", 0.4054, 0.0803, 0.1305]], "relaxed_in": "r²SCAN", "starting_structure": "a calculated one from the Alexandria database"}, "values": {"net_doping_per_cm3": [1e+18, 1e+19, 1e+20, 1e+21], "seebeck_coefficient_microvolt_per_K": {"300 K": [505, 314, 155, 54], "600 K": [632, 435, 248, 100], "900 K": [698, 500, 306, 136]}, "seebeck_coefficient_with_scattering_by_density_of_states_microvolt_per_K": {"300 K": [401, 213, 82, 21], "600 K": [532, 337, 161, 44], "900 K": [605, 408, 219, 69]}, "seebeck_coefficient_by_axis_microvolt_per_K": {"best conducting": {"300 K": [482, 291, 139, 51], "600 K": [614, 417, 234, 95], "900 K": [684, 487, 294, 129]}, "second": {"300 K": [529, 337, 169, 56], "600 K": [648, 451, 260, 107], "900 K": [711, 513, 318, 145]}, "third": {"300 K": [535, 342, 168, 54], "600 K": [645, 448, 256, 99], "900 K": [703, 505, 310, 134]}}, "conductivity_over_relaxation_time_1e18_per_ohm_m_s": {"300 K": [0.034, 0.34, 3.1, 25], "600 K": [0.029, 0.29, 2.8, 24], "900 K": [0.026, 0.26, 2.5, 22]}, "conductivity_over_relaxation_time_by_axis_1e18_per_ohm_m_s": {"best conducting": {"300 K": [0.056, 0.53, 4.3, 30], "600 K": [0.04, 0.4, 3.7, 28], "900 K": [0.033, 0.33, 3.2, 26]}, "second": {"300 K": [0.025, 0.25, 2.6, 24], "600 K": [0.025, 0.25, 2.5, 23], "900 K": [0.024, 0.24, 2.4, 22]}, "third": {"300 K": [0.022, 0.23, 2.4, 21], "600 K": [0.023, 0.23, 2.3, 20], "900 K": [0.021, 0.21, 2.1, 18]}}, "fermi_level_below_the_valence_band_top_eV": {"300 K": [-0.08, -0.02, 0.06, 0.23], "600 K": [-0.23, -0.11, 0.02, 0.22], "900 K": [-0.41, -0.24, -0.05, 0.19]}, "conductivity_mass_in_electron_masses": {"300 K": [0.82, 0.84, 0.92, 1.1], "600 K": [0.96, 0.97, 1.0, 1.2], "900 K": [1.1, 1.1, 1.1, 1.3]}, "seebeck_mass_in_electron_masses": {"300 K": [1.1, 1.1, 1.4, 1.8], "600 K": [1.5, 1.5, 1.5, 1.8], "900 K": [1.6, 1.6, 1.7, 1.8]}, "highest_power_factor_over_relaxation_time_1e10_W_per_m_K2_s": {"300 K": 8.2, "600 K": 25, "900 K": 41}, "doping_at_that_power_factor_per_cm3": {"300 K": 3e+20, "600 K": 6e+20, "900 K": 8e+20}, "seebeck_coefficient_at_that_power_factor_microvolt_per_K": {"300 K": 99, "600 K": 124, "900 K": 148}, "with_a_coefficient_of_at_least_100_microvolt_per_K": {"highest_power_factor_over_relaxation_time_1e10_W_per_m_K2_s": {"300 K": 8.2}, "doping_at_that_power_factor_per_cm3": {"300 K": 3e+20}, "seebeck_coefficient_at_that_power_factor_microvolt_per_K": {"300 K": 102}}, "gap_of_these_bands_eV": 3.06}, "ground_state": {"method": "r²SCAN", "program": "dft", "energy_above_hull_meV_per_atom": 51, "magnetic_order": "none"}, "notes_on_the_results": {"notes": ["The bands have a gap of 3.06 eV, against a gap of 3.18 eV without spin–orbit coupling.", "Within 0.3 eV of their top, the valence bands have maxima at Γ (one valley) and at Γ (one valley, 0.05 eV lower).", "The highest power factor is sought among the dopings of 10¹⁷ to 10²¹ per cm³ that give the coefficient the carriers' own sign, and leave the Fermi level within 0.5 eV of the gap. At 300 K its coefficient is under 100 μV/K in size, so the carriers' own conduction of heat would leave a poor thermoelectric."]}, "run_times": {"this_property": ["r²SCAN+SOC single point with band energies, 3 runs (12 atoms, 36 k-points): from 25 s (bands at 63 k-points) to 59 s (bands at 191 k-points) on 16 vCPUs (AMD EPYC), summing to 2.0 min.", "BoltzTraP2, band interpolation and Boltzmann transport (12 atoms, 16 bands, 296 irreducible k-points): 8 s on 4 vCPUs (AMD EPYC).", "BoltzTraP2, band interpolation and search for valleys (12 atoms, 16 bands, 296 irreducible k-points): 4 s on 4 vCPUs (AMD EPYC).", "Together these used 32 vCPU-minutes."]}}